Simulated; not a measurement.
{"title": "PH₃(g) → PH₂* + H*, at two neighbouring top atoms (bare Si and bare Si) on otherwise H-covered 4H-SiC(0001)", "sort": "dissociative adsorption", "process": "epitaxy on 4H-SiC from the vapour, or its doping, pretreatment or contamination", "equation": "PH₃(g) → PH₂* + H*", "surface": "H-covered 4H-SiC(0001): the face that ends in Si. Each dangling bond bears H, except at the reacting site. The site is two neighbouring top atoms (Si and Si), which are bare. What it costs to uncover a site isn't counted. In the equation, * marks a group on the surface.", "molecules": ["phosphine"], "series": [{"series": "dissociative adsorption, as the reaction changes (crystal: 4H-SiC; face: (0001); cover of the other sites: H; at two neighbouring top atoms (bare Si and bare Si))", "what_changes": "the reaction", "here": "PH₃(g) → PH₂* + H*"}, {"series": "dissociative adsorption, as the face changes (reaction: PH₃(g) → PH₂* + H*; crystal: 4H-SiC; cover of the other sites: H)", "what_changes": "the face", "here": "(0001), at two neighbouring top atoms (bare Si and bare Si)"}], "method": {"slab": "The slab has 8 atomic layers, and was built at the bulk's r²SCAN+rVV10 lattice constants. Its lowest two layers are held, as is the underside's ending of H. The top's reconstruction and cover were chosen, and weren't tested against others. For this record DFT relaxed all but the 36 held atoms of the slab's 118 (Si₄₈C₄₈H₂₂), in a periodic cell of 10.65 by 10.65 Å at 120° (0.98 nm²) that is 27.5 Å high.", "dft": "Plane-wave PAW DFT in our DFT code, with a cutoff of 510 eV (around which the plane waves fade out), a 2×2 mesh of k-points shifted from Γ by 0.5 and 0.5 of a step, Gaussian smearing of 0.02 eV and a dipole correction. Each gas is one molecule in a box, at the same cutoff. Structures were converged on r²SCAN+rVV10's own forces, to 0.03 eV/Å unless a doubt says otherwise, by our optimiser, in which a learned potential only chooses the next point. Each energy is then a single point with a search for lower electronic states, magnetic ones included. The values in HSE06-D3(BJ), rev-vdW-DF2, RPBE and ωB97M-V are such single points on r²SCAN+rVV10's structures, and not those methods' own minima or saddles. RPBE has no dispersion term, so can put a state that dispersion binds, as it does a large adsorbed molecule, far too high.", "search": "Paths were searched with the potential PET-MAD (PET-MAD-S 1.6, learned from r²SCAN without spin), with D3(BJ) added. From 2 choices of reacting atoms it relaxed 299 poses with the bonds half made, tried to climb from 17 of them to saddles, and drove the bonds from 30 other starts, and found 41 paths, repeats included. 3 of the lowest paths were then tried in DFT. The record gives one that runs downhill from the gas if there is one, and otherwise the lowest, preferring those without side reactions. Each saddle has a negative curvature in DFT, and was followed down on both sides. A lower path, or another reaction altogether, may exist. Any barrier between the gas and the path's start wasn't searched for in DFT.", "zero_point_terms": "They are harmonic, from the vibrations of 16 atoms at and around the reacting bonds, with all the others held. Each is for r²SCAN+rVV10's own states, and needn't suit a method whose value is between others.", "warnings": "The optimiser's points go through the program's interface for dynamics, which can warn of a trajectory's energy whenever the search jumps to an unrelated structure. A real change of electronic state at a given structure shows against its single point, and is then listed as a doubt."}, "known_errors": ["This sort of step missed our check against measurements. Against 3 measured activation energies of hydrides' and HCl's sticking on Si(001) and Ge(001), with zero-point terms added and the lowest of our mechanisms for each, r²SCAN+rVV10 was off by 0.33 eV on average (98% of their mean size), and too low in each. On the same structures the error was 0.26 eV (77%) in HSE06-D3(BJ), 0.21 eV (62%) in rev-vdW-DF2, 0.19 eV (57%) in RPBE. An apparent activation energy of sticking is only a rough measure of the saddle's energy from the gas.", "In 94 random steps of this kind, a second search with two to four times the tries found a path more than 0.1 eV lower, or one with no barrier, in 6, where barriers averaged 1.0 eV. Six slower ones hadn't ended, and neither search can find a mechanism that wasn't among its routes.", "On our structures, mostly of non-metals, VASP's single points repeated 133 of r²SCAN+rVV10's barriers to 0.008 eV on average (1% of their mean size), and 159 reaction energies to 0.012 eV (1%). A finer k-mesh moved such values by under 0.01 eV on average (under 1%), and by 0.17 eV at most.", "Energies are electronic ones, extrapolated to no smearing, with no zero-point, thermal or entropy terms and no spin–orbit coupling. They hold for this slab and coverage, and the slab's size wasn't varied for this case."], "doubts": ["Some of these results are doubtful; see the notes after them."], "reacting_bonds": {"site_and_mechanism": "PH₂ goes to a surface Si atom and H to the other", "bonds_to_form": ["P119–Si1", "H120–Si5"], "bonds_to_break": ["P119–H120"]}, "outcome": "One saddle was found on the path.", "values": [{"quantity": "barrier", "definition": "The energy of the saddle less that of the path's start.", "eV": {"r²SCAN+rVV10": 0.08, "HSE06-D3(BJ)": 0.08, "rev-vdW-DF2": 0.07, "RPBE": 0.1, "ωB97M-V": 0.1}, "agreement": "The slab's 4 methods with dispersion span 0.03 eV.", "zero_point_term_to_add_eV": {"r²SCAN+rVV10": -0.04}}, {"quantity": "saddle's energy from the gas", "definition": "The energy of the saddle less that of the reactants apart. It's negative where the saddle lies below the gas's level.", "eV": {"r²SCAN+rVV10": -0.94, "HSE06-D3(BJ)": -1.23, "rev-vdW-DF2": -1.08, "RPBE": -0.39, "ωB97M-V": -1.2}, "agreement": "The slab's 4 methods with dispersion agree on the sign, and span 0.29 eV, or 31% of r²SCAN+rVV10's value. RPBE, without dispersion, has the same sign as r²SCAN+rVV10.", "zero_point_term_to_add_eV": {"r²SCAN+rVV10": 0.06}}, {"quantity": "reverse barrier", "definition": "The energy of the saddle less that of the path's end.", "eV": {"r²SCAN+rVV10": 2.31, "HSE06-D3(BJ)": 2.35, "rev-vdW-DF2": 2.16, "RPBE": 2.16, "ωB97M-V": 2.52}, "agreement": "The slab's 4 methods with dispersion span 0.36 eV, or 16% of r²SCAN+rVV10's value.", "zero_point_term_to_add_eV": {"r²SCAN+rVV10": -0.04}}, {"quantity": "adsorption energy", "definition": "The energy of the path's start less that of the reactants apart. It's negative where the gas binds. In that state Si1–P119 formed already, though none of the step's bonds has parted. Only places near the reacting sites were searched.", "eV": {"r²SCAN+rVV10": -1.01, "HSE06-D3(BJ)": -1.3, "rev-vdW-DF2": -1.14, "RPBE": -0.49, "ωB97M-V": -1.3}, "agreement": "The slab's 4 methods with dispersion agree on the sign, and span 0.29 eV, or 29% of r²SCAN+rVV10's value. RPBE, without dispersion, has the same sign as r²SCAN+rVV10.", "zero_point_term_to_add_eV": {"r²SCAN+rVV10": 0.1}}, {"quantity": "reaction energy", "definition": "The energy of the path's end less that of the reactants apart. It's negative where the step releases energy. The product is the minimum in which this path ends, and may not be the lowest.", "eV": {"r²SCAN+rVV10": -3.25, "HSE06-D3(BJ)": -3.58, "rev-vdW-DF2": -3.24, "RPBE": -2.55, "ωB97M-V": -3.72}, "agreement": "The slab's 4 methods with dispersion agree on the sign, and span 0.48 eV, or 15% of r²SCAN+rVV10's value. RPBE, without dispersion, has the same sign as r²SCAN+rVV10.", "zero_point_term_to_add_eV": {"r²SCAN+rVV10": 0.09}}], "rate_constants": {"about": "log₁₀ of rates in s⁻¹ over one saddle at one site, by harmonic transition-state theory. Each takes its method's energies, and r²SCAN+rVV10's quantum vibrations of the atoms that the zero-point terms cover, with those under 50 cm⁻¹ raised to that. The spread is that of the methods with dispersion. It isn't the whole error, since tunnelling, other paths, anharmonic motion and the other atoms' entropy are left out. None is given where a barrier is too low for the theory, or from a molecule that the method binds by under 3kT. They haven't been checked against measurements, and aren't rates of growth or etching.", "tables": [{"of": "From the path's start over the saddle. The molecule can desorb instead, so this doesn't rank gases by how readily they react.", "rates": [{"celsius": 1100, "log10_per_second": {"r²SCAN+rVV10": null, "HSE06-D3(BJ)": null, "rev-vdW-DF2": null, "RPBE": 12.5, "ωB97M-V": 12.5}}, {"celsius": 1350, "log10_per_second": {"r²SCAN+rVV10": null, "HSE06-D3(BJ)": null, "rev-vdW-DF2": null, "RPBE": null, "ωB97M-V": 12.6}}, {"celsius": 1600, "log10_per_second": {"r²SCAN+rVV10": 12.7, "HSE06-D3(BJ)": 12.7, "rev-vdW-DF2": null, "RPBE": null, "ωB97M-V": 12.6}}]}, {"of": "Backwards from the path's end over the saddle.", "rates": [{"celsius": 1100, "log10_per_second": {"r²SCAN+rVV10": 4.6, "HSE06-D3(BJ)": 4.5, "rev-vdW-DF2": 5.2, "RPBE": 5.2, "ωB97M-V": 3.9}, "spread_in_decades": 1.3}, {"celsius": 1350, "log10_per_second": {"r²SCAN+rVV10": 5.9, "HSE06-D3(BJ)": 5.8, "rev-vdW-DF2": 6.4, "RPBE": 6.4, "ωB97M-V": 5.3}, "spread_in_decades": 1.1}, {"celsius": 1600, "log10_per_second": {"r²SCAN+rVV10": 6.9, "HSE06-D3(BJ)": 6.8, "rev-vdW-DF2": 7.3, "RPBE": 7.3, "ωB97M-V": 6.3}, "spread_in_decades": 1.0}]}]}, "notes": ["In the potential, 28 of the 41 paths that were found reached the product with no saddle.", "The first search's path had its top at -0.81 eV from the reactants apart in r²SCAN+rVV10, and a saddle at which none of the step's bonds was clearly changing. So the search was repeated from another seed. This record gives the second path. The first's last energy is -3.25 eV."], "states": {"about": "All of these are r²SCAN+rVV10's, unless a key names another method. An atom's number is its place in the cell, and a bonded neighbour is any atom within about 1.3 times the sum of the covalent radii, which at a saddle can be a mere contact. Energies count from the surface before the step, with any arriving gas far away. An imaginary wavenumber is from DFT's curvature along a direction that the optimiser's model gave, so its size is a lower limit. Stiff vibrations are the harmonic ones above 1300 cm⁻¹, of the atoms around the reacting bonds alone. Atoms' moments are Hirshfeld's. A slab's gap and edges are those of the whole thin slab at its k-points, surface states and underside included, so they aren't the material's own. Those points omit Γ, so they can overstate even the slab's gap, and serve only to compare states. Where a molecule has no bound empty level, its LUMO is a state of its box. The dipole is the whole cell's, and is positive where its positive end is on top.", "in_order": [{"state": "the surface before the step", "is": "a minimum", "bonded_neighbours_Å": {"Si1": "C23 1.88, C15 1.88, C13 1.88", "Si5": "C19 1.88, C15 1.88, C18 1.88"}, "bader_charges_e": {"Si1": 2.16, "Si5": 2.16}, "moments_muB": {"cell": -2.0, "Si1": -0.61, "Si5": -0.61, "C15": -0.11}, "gap_eV": {"r²SCAN+rVV10": 1.67, "HSE06-D3(BJ)": 2.09}, "band_edges_from_the_vacuum_eV": {"r²SCAN+rVV10": {"highest_filled": -5.28, "lowest_empty": -3.61}, "HSE06-D3(BJ)": {"highest_filled": -5.52, "lowest_empty": -3.43}}, "dipole_e_Å": -1.01}, {"state": "the arriving gas", "is": "a molecule of PH₃", "lengths_Å": {"P119–H120": 1.42}, "stiff_vibrations_per_cm": [2395, 2403, 2405], "bonded_neighbours_Å": {"P119": "H120 1.42, H121 1.42, H122 1.42", "H120": "P119 1.42"}, "bader_charges_e": {"P119": 1.52, "H120": -0.51}, "homo_lumo_gap_eV": {"r²SCAN+rVV10": 6.77, "HSE06-D3(BJ)": 6.92}}, {"state": "the path's start", "is": "a minimum", "energy_eV": -1.01, "lengths_Å": {"P119–Si1": 2.36, "H120–Si5": 3.4, "P119–H120": 1.4}, "stiff_vibrations_per_cm": [2341, 2483, 2539], "bonded_neighbours_Å": {"Si1": "C15 1.83, C13 1.86, C23 1.86, P119 2.36", "Si5": "C15 1.94, C18 1.95, C19 1.97", "P119": "H120 1.40, H121 1.40, H122 1.42, Si1 2.36", "H120": "P119 1.40"}, "bader_charges_e": {"Si1": 2.77, "Si5": 1.65, "P119": 1.44, "H120": -0.48, "sum over the atoms from the gas": -0.03}, "gap_eV": {"r²SCAN+rVV10": 1.79, "HSE06-D3(BJ)": 2.24}, "dipole_e_Å": -0.57}, {"state": "the saddle", "is": "a saddle", "energy_eV": -0.94, "lengths_Å": {"P119–Si1": 2.33, "H120–Si5": 2.69, "P119–H120": 1.43}, "angles_deg": {"H120–P119–Si1": 103, "P119–H120–Si5": 110}, "imaginary_wavenumber_per_cm": 324, "stiff_vibrations_per_cm": [2234, 2399, 2503], "bonded_neighbours_Å": {"Si1": "C15 1.84, C23 1.86, C13 1.86, P119 2.33", "Si5": "C18 1.95, C19 1.95, C15 1.95", "P119": "H121 1.40, H122 1.41, H120 1.43, Si1 2.33", "H120": "P119 1.43"}, "bader_charges_e": {"Si1": 2.79, "Si5": 1.66, "P119": 1.3, "H120": -0.38, "sum over the atoms from the gas": -0.05}, "gap_eV": {"r²SCAN+rVV10": 1.69, "HSE06-D3(BJ)": 2.13}, "dipole_e_Å": -0.57}, {"state": "the path's end", "is": "a minimum", "energy_eV": -3.25, "lengths_Å": {"P119–Si1": 2.28, "H120–Si5": 1.49, "P119–H120": 3.2}, "stiff_vibrations_per_cm": [2173, 2397, 2407], "bonded_neighbours_Å": {"Si1": "C15 1.89, C23 1.89, C13 1.89, P119 2.28", "Si5": "H120 1.49, C19 1.88, C15 1.88, C18 1.88", "P119": "H122 1.42, H121 1.42, Si1 2.28", "H120": "Si5 1.49"}, "bader_charges_e": {"Si1": 2.69, "Si5": 2.86, "P119": 0.44, "H120": -0.69, "sum over the atoms from the gas": -1.23}, "gap_eV": {"r²SCAN+rVV10": 3.15, "HSE06-D3(BJ)": 3.75}, "dipole_e_Å": -1.0}]}, "structures": {"about": "Positions in Å of the reacting groups and the atoms that hold them, with the vacuum along +z. The slab is periodic in its plane, so two bonded atoms may be printed a cell apart. The minima and saddles are r²SCAN+rVV10's.", "the path's start": "Si1 1.76 0.04 15.13; Si5 1.79 3.03 15.44; C13 3.55 0.01 14.64; C15 0.87 1.54 14.59; C18 3.56 3.08 14.62; C19 0.90 4.60 14.65; C23 0.89 -1.53 14.65; P119 1.79 0.39 17.46; H120 0.71 1.09 18.01; H121 2.93 0.82 18.15; H122 1.63 -0.88 18.08", "the saddle": "Si1 1.76 0.02 15.13; Si5 1.78 3.07 15.43; C13 3.55 0.01 14.63; C15 0.88 1.54 14.61; C18 3.55 3.08 14.62; C19 0.89 4.61 14.64; C23 0.89 -1.54 14.64; P119 1.71 0.27 17.45; H120 1.24 1.61 17.62; H121 2.94 0.29 18.11; H122 1.01 -0.73 18.16", "the path's end": "Si1 1.77 0.00 15.29; Si5 1.77 3.08 15.24; C13 3.55 0.00 14.65; C15 0.89 1.54 14.64; C18 3.55 3.07 14.62; C19 0.89 4.61 14.62; C23 0.89 -1.54 14.64; P119 1.58 0.02 17.56; H120 1.77 3.10 16.73; H121 2.70 0.87 17.76; H122 2.36 -1.16 17.73"}, "notes_on_the_results": {"doubts": ["The total spin changes between the reactants apart and the path's start. The crossing between the spin states wasn't calculated, and may lie higher or slow the step.", "The program warned of the electronic state or energy of the surface before the step (changed order)."]}, "run_times": ["relaxations with the learned potential PET-MAD and D3(BJ) (118 atoms): 30 s on 8 vCPUs (Intel Xeon).", "r²SCAN+rVV10 relaxation in our DFT code, with the learned potential PET-MAD choosing the steps, 9 runs (118 to 122 atoms): 122 to 403 s each on 16 vCPUs (AMD EPYC, Intel Xeon).", "r²SCAN+rVV10 single point in our DFT code, with a search for lower electronic states, 15 runs (118 to 122 atoms): 109 to 338 s each on 16 vCPUs (AMD EPYC, Intel Xeon, Intel Xeon 6975P-C, Intel Xeon Platinum 8488C).", "search for the step's paths with the learned potential PET-MAD and D3(BJ), 2 runs (122 atoms): 1,005 to 2,038 s each on 16 vCPUs (AMD EPYC).", "r²SCAN+rVV10 relaxation of a molecule in our DFT code, with the learned potential PET-MAD choosing the steps, 2 runs (4 atoms): 12 to 22 s each on 8 vCPUs (AMD EPYC).", "r²SCAN+rVV10 single point of a molecule in our DFT code, with a search for lower electronic states (4 atoms): 16 s on 8 vCPUs (AMD EPYC).", "r²SCAN+rVV10 search for saddles and their ends in our DFT code, with the learned potential PET-MAD choosing the steps, 2 runs (122 atoms): 7,205 to 9,057 s each on 16 vCPUs (AMD EPYC, Intel Xeon).", "rev-vdW-DF2 single point of a molecule in our DFT code, with a search for lower electronic states (4 atoms): 9 s on 8 vCPUs (AMD EPYC).", "RPBE single point of a molecule in our DFT code, with a search for lower electronic states (4 atoms): 6 s on 8 vCPUs (AMD EPYC).", "HSE06-D3(BJ) single point of a molecule in our DFT code, with a search for lower electronic states (4 atoms): 10 s on 8 vCPUs (AMD EPYC).", "ωB97M-V single point of a molecule in our DFT code, with a search for lower electronic states (4 atoms): 29 s on 8 vCPUs (AMD EPYC).", "rev-vdW-DF2 single point in our DFT code, with a search for lower electronic states (118 atoms): 90 s on 16 vCPUs (AMD EPYC).", "RPBE single point in our DFT code, with a search for lower electronic states (118 atoms): 86 s on 16 vCPUs (AMD EPYC).", "HSE06-D3(BJ) single point in our DFT code, with a search for lower electronic states (118 atoms): 232 s on 16 vCPUs (AMD EPYC).", "ωB97M-V single point in our DFT code, with a search for lower electronic states (118 atoms): 1,296 s on 16 vCPUs (AMD EPYC).", "rev-vdW-DF2 single points on 3 structures in our DFT code, with a search for lower electronic states, 2 runs (122 atoms): 224 to 303 s each on 16 vCPUs (AMD EPYC 9755, Intel Xeon).", "RPBE single points on 3 structures in our DFT code, with a search for lower electronic states, 2 runs (122 atoms): 161 to 239 s each on 16 vCPUs (AMD EPYC, Intel Xeon).", "HSE06-D3(BJ) single points on 3 structures in our DFT code, with a search for lower electronic states, 2 runs (122 atoms): 52 to 59 s each on one H100.", "ωB97M-V single points on 3 structures in our DFT code, with a search for lower electronic states, 2 runs (122 atoms): 125 to 131 s each on one H100.", "r²SCAN+rVV10 force constants by finite differences in our DFT code, 7 runs (118 to 122 atoms): 1,001 to 2,286 s each on 16 vCPUs (AMD EPYC, Intel Xeon, Intel Xeon 6975P-C).", "r²SCAN+rVV10 force constants by finite differences in our DFT code (4 atoms): 36 s on 8 vCPUs (AMD EPYC)."]}